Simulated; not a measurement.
{"formula": "Ti4Ta2Nb2Mo", "space_group": "P-1", "property": "electric field gradients and quadrupole couplings", "method": {"name": "r²SCAN", "program": "dft", "known_error": "In our tests on 74 crystals, 83 quadrupole couplings of various elements lay typically 10% from the measured ones, and within 25% four times in five, though small ones can be far off."}, "notes": ["The gradients are for atoms at rest. Vzz is the tensor's principal value of largest size. A coupling is the size of eQVzz/h, for the isotope's tabulated quadrupole moment Q (Stone, IAEA, INDC(NDS)-0833, 2021). A site's number counts its element's sites in the structure's order.", "Spin–orbit coupling is left out, which can move the gradients at and beside Ta. In our tests it moved some heavy elements' by next to nothing, and Bi's in Bi₂Se₃ by over half."], "caution": "Some of these results are doubtful; see the notes after them.", "values": {"sites": {"Ti1": {"Vzz_1e21_V_per_m2": 1.08, "asymmetry": 0.76, "isotope": "49Ti", "quadrupole_coupling_size_MHz": 6.42, "highest_NQR_line_MHz": 1.29}, "Ti2": {"Vzz_1e21_V_per_m2": -1.32, "asymmetry": 0.69, "isotope": "49Ti", "quadrupole_coupling_size_MHz": 7.87, "highest_NQR_line_MHz": 1.6}, "Ta": {"Vzz_1e21_V_per_m2": 3.17, "asymmetry": 0.99, "isotope": "181Ta", "quadrupole_coupling_size_MHz": 243, "highest_NQR_line_MHz": 46.5}, "Nb": {"Vzz_1e21_V_per_m2": -3.03, "asymmetry": 0.24, "Vzz_axis": "along its bonds to Mo and Nb", "isotope": "93Nb", "quadrupole_coupling_size_MHz": 23.5, "highest_NQR_line_MHz": 3.89}, "Mo": {"Vzz_1e21_V_per_m2": -4.89, "asymmetry": 0.75, "isotope": "95Mo", "quadrupole_coupling_size_MHz": 2.6, "highest_NQR_line_MHz": 0.718}}}, "structure": {"cell": {"a": 5.392, "b": 5.384, "c": 5.42, "alpha": 95.28, "beta": 94.31, "gamma": 94.32}, "sites": [["Ti", "2i", 0.2201, 0.5877, 0.8942], ["Ti", "2i", 0.4175, 0.1034, 0.7762], ["Ta", "2i", 0.1037, 0.7745, 0.4214], ["Nb", "2i", 0.3287, 0.3304, 0.327], ["Mo", "1a", 0, 0, 0]], "relaxed_in": "r²SCAN", "starting_structure": "a calculated one from the Alexandria database"}, "ground_state": {"method": "r²SCAN", "program": "dft", "energy_above_hull_meV_per_atom": 43, "magnetic_order": "none"}, "notes_on_the_results": {"notes": ["By Löwdin's projections, Nb's d orbitals hold 4.53 electrons, and dxy + dx²−y² − (dxz + dyz)/2 − dz² is +0.10, with z along the axis of Vzz. These counts move charge from anions to cations, so they compare only between sites with like neighbours, and to about 0.03 electron. A positive imbalance makes Vzz more positive, but uneven p orbitals, which aren't counted, often outweigh it.", "At Ti1, Ti2, Ta and Mo, a coarser mesh of k-points may change the gradient by up to a quarter, or by 0.04 × 10²¹ V/m² where it is small.", "Where the asymmetry is near 1, Vzz's sign and axis say little."]}, "run_times": {"this_property": ["r²SCAN single point with electric field gradients, 2 runs (9 atoms): 41 s (1,296 k-points) and 66 s (2,662 k-points) on 16 vCPUs (AMD EPYC).", "r²SCAN single point (9 atoms, 600 k-points): 27 s on 16 vCPUs (AMD EPYC).", "Together these used 36 vCPU-minutes."]}}